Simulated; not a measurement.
{"formula": "YbAc2Mg", "space_group": "Fm-3m", "property": "relaxed structure and formation energy", "method": {"name": "r²SCAN", "program": "dft", "known_error": "On alloys and other crystals with few anions or none in our tests, it missed measured formation enthalpies by 0.05 eV per atom and volumes by 1.5% on average."}, "notes": ["A learned potential took the relaxation's first steps, and DFT finished it. No distortion of lower symmetry was looked for, except any that an order of spins or orbitals brings, so the crystal may be unstable against one.", "The values with spin–orbit coupling rest on a further run, with no atom moved. All the others leave it out.", "The hull is built from a list of measured and predicted phases of these elements, in the same method. Most of those were relaxed by a learned potential and then loosely by DFT, which in a few left the potential's cell as it was.", "The states at the Fermi level are averaged over about 0.1 eV.", "The formation energy is relative to fcc Yb, fcc Ac and hcp Mg.", "Our list of phases has no other structure of this formula, so none was compared.", "r²SCAN binds trivalent Yb too weakly, by about 0.6 eV for each Yb atom beyond its usual error, and divalent YbCl₂ by 0.4, in our tests against measurement. It also puts Yb's filled 4f levels too high, which narrows the gap of a compound of divalent Yb or closes it.", "Actinium has no stable isotope, so this crystal is radioactive."], "caution": "Some of these results are doubtful; see the notes after them.", "structure": {"cell": {"a": 8.416}, "sites": [["Yb", "4a", 0, 0, 0], ["Ac", "8c", 0.25, 0.25, 0.25], ["Mg", "4b", 0.5, 0.5, 0.5]], "relaxed_in": "r²SCAN", "before_relaxation": {"source": "a calculated one from the Alexandria database", "space_group": "Fm-3m", "cell": {"a": 8.398}, "sites": [["Yb", "4a", 0, 0, 0], ["Ac", "8c", 0.25, 0.25, 0.25], ["Mg", "4b", 0.5, 0.5, 0.5]]}}, "values": {"formation_energy_eV_per_atom": -0.067, "energy_above_hull_meV_per_atom": 0, "cohesive_energy_eV_per_atom": 2.76, "band_gap_eV": 0.0, "states_at_fermi_level_per_eV_per_atom": 0.73, "unenhanced_sommerfeld_coefficient_mJ_per_K2_per_mol_of_atoms": 1.72, "density_g_per_cm3": 7.26, "volume_Å3_per_atom": 37.25, "magnetic_order": "none", "formation_energy_with_spin_orbit_eV_per_atom": -0.06, "band_gap_with_spin_orbit_eV": 0.0, "states_at_fermi_level_with_spin_orbit_per_eV_per_atom": 1.18, "dimensions_of_bonding": 3, "is_polar": false, "nearest_neighbours_Å": {"Ac–Mg": 3.64, "Yb–Ac": 3.64}, "neighbours": {"Yb": "8 Ac at 3.64 Å [cube]", "Ac": "4 Mg at 3.64 Å, 4 Yb at 3.64 Å and 6 Ac at 4.21 Å", "Mg": "8 Ac at 3.64 Å [cube]"}, "lowest_mixture_of_other_formulas": [{"formula": "AcMg2", "space_group": "Fd-3m", "share_of_atoms": 0.375, "formation_energy_eV_per_atom": -0.144, "structure_is_by_analogy": true}, {"formula": "Ac", "space_group": "P6_3/mmc", "share_of_atoms": 0.375, "formation_energy_eV_per_atom": -0.018, "lies_below_the_elements_reference": true, "structure_is_from": "the Materials Project"}, {"formula": "Yb", "space_group": "Im-3m", "share_of_atoms": 0.25, "formation_energy_eV_per_atom": -0.024, "lies_below_the_elements_reference": true, "structure_is_from": "the Materials Project"}], "energy_above_that_mixture_meV_per_atom": -1}, "notes_on_the_results": {"notes": ["By learned potentials' estimate, a mixture with YbAc₉ (structure by analogy, space group Amm2), which is not calculated here, lies about 6 meV per atom below the lowest calculated mixture of competing phases. That is too little for an estimate to count, so the energy above the hull may be too low. The estimate rests on a structure that a learned potential relaxed, and DFT didn't.", "No lower state came from starting with parallel or opposed spins.", "Spin–orbit coupling's change in the states at the Fermi level is so large that it may come from a sharp peak in the density of states, and is then unreliable."]}, "run_times": {"relaxation_and_ground_state": ["The learned potential PET-MAD, first guess at the structure, which DFT may not use (4 atoms): 17 s on 4 vCPUs (Intel Xeon).", "r²SCAN single point, 7 runs: from 7 s (4 atoms, 6×6×6 k-mesh, light settings) to 76 s (8 atoms, 108 k-points, spin-polarised, light settings) on 4 vCPUs (Intel Xeon), summing to 4.1 min.", "r²SCAN relaxation, 2 runs (4 atoms): 50 s (6×6×6 k-mesh, 7 steps) and 59 s (11×11×11 k-mesh, 4 steps) on 4 vCPUs (Intel Xeon).", "r²SCAN single point with band energies (4 atoms, 7×7×7 k-mesh, bands at 68 k-points): 19 s on 4 vCPUs (Intel Xeon).", "r²SCAN single point with density of states (4 atoms, 1,024 k-points): 19 s on 4 vCPUs (Intel Xeon).", "r²SCAN+SOC single point with density of states (4 atoms, 1,024 k-points): 20 s on 16 vCPUs (AMD EPYC).", "Together these used 33 vCPU-minutes."]}}